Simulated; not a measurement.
{"formula": "Zr5Te8", "space_group": "C2/m", "property": "surface energy and work function", "of": {"face": "(2 0 -1)", "terminations": ["Zr, with 4 Te at 1.60 Å beneath it as cut", "4 Te, with Zr at 1.69 Å beneath it as cut"]}, "method": {"name": "r²SCAN+rVV10 on a slab", "program": "dft", "known_error": "In our r²SCAN tests, work functions were 0.2 eV too low on average and up to 0.7 (37 faces of 16 crystals), and five elements' mean surface energies within 21% of measurement; compounds' are untested."}, "notes": ["The surface stress is rough: in our test on one face of a metal, it went from 0.8 to 1.9 N/m with the mesh and the thickness.", "The cut breaks 5.3 Zr–Te (2.89 Å) and 1.8 Zr–Zr (3.28 Å) bonds per nm², for the two new faces together.", "The slab's two sides differ, so its energy and stress are their means, and any pair of numbers is in the order of the terminations.", "The slab is bare and stoichiometric. A learned potential (PET-OMat) chose its cut and starting positions, from which r²SCAN+rVV10 relaxed it, with its middle held. A reconstruction may have been missed, and no other thickness was tried.", "The values leave out spin–orbit coupling."], "values": {"mean_surface_energy_J_per_m2": 0.64, "work_function_eV": [2.92, 4.85], "mean_tensile_surface_stress_averaged_over_directions_N_per_m": -0.2, "outer_atoms_move_out_from_slab_middle_A": [{"Zr": -0.43}, {"Te": -0.02}]}, "structure": {"cell": {"a": 13.466, "b": 8.057, "c": 9.659, "beta": 133.83}, "sites": [["Zr", "2a", 0, 0, 0], ["Zr", "4h", 0, 0.2675, 0.5], ["Zr", "4i", 0.2503, 0, 0.0132], ["Te", "4i", 0.0475, 0, 0.3413], ["Te", "4i", 0.4513, 0, 0.6706], ["Te", "8j", 0.2037, 0.2603, 0.1726]], "relaxed_in": "r²SCAN+rVV10", "starting_structure": "a guess, made by putting other elements into another crystal's structure, and relaxing or resizing it with learned potentials", "slab": {"atoms": 26, "thickness_A": 13.5, "surface_cell": {"a": 8.05, "b": 8.05, "gamma": 119.9}}}, "ground_state": {"method": "r²SCAN+rVV10", "program": "dft", "energy_above_hull_meV_per_atom": 0, "magnetic_order": "none"}, "notes_on_the_results": {"notes": ["Another cut of this face gives 0.6 J/m²."]}, "run_times": {"this_property": ["The learned potential PET-OMat, first guess at the structure, which DFT may not use (13 atoms): 10 s on 4 vCPUs (AMD EPYC).", "The learned potential PET-OMat, screening and relaxations of candidate slabs, 3 runs (at most 112 atoms): from 90 s (1 face) to 6.2 min (14 faces) on 16 vCPUs (AMD EPYC), summing to 9.8 min.", "r²SCAN+rVV10 relaxation in a fixed cell, 5 runs (cell with vacuum): from 41 s (26 atoms, 25 k-points, 5 steps) to 1.9 min (52 atoms, 15 k-points, 5 steps) on 16 vCPUs (AMD EPYC), summing to 5.0 min.", "r²SCAN+rVV10 single point, 9 runs: from 20 s (13 atoms, 490 k-points) to 94 s (52 atoms, 28 k-points, cell with vacuum) on 16 vCPUs (AMD EPYC), summing to 7.2 min.", "Together these used 5.9 vCPU-hours.", "These runs were for 5 cuts of its faces together."]}}